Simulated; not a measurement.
{"formula": "MgPd2Au2", "space_group": "C2/m", "property": "orbital make-up of the electronic states", "method": {"name": "r²SCAN, with Löwdin's projections of the states", "program": "our DFT code", "known_error": "In our tests on 61 crystals, our DFT code and VASP agreed within 0.05 eV on a centre and 1 point on a share nine times in ten, but another choice of orbitals often changes a share by 10 to 60% of itself, and typically moves a centre by 0.1 eV, or by 0.3 for an early metal's d and 0.7 for a metal's p."}, "notes": ["Our DFT code projects the states on free atoms' orbitals, made orthogonal by Löwdin's method, and our own script averages over energy, so counts and shares are approximate.", "A shell's centre is the mean energy of the middle 80% of its filled states, over all its element's atoms, and its marks are the means around their 10% and 90% points. Its count includes its share of the bonds, so a formally empty shell has one too.", "Energies are from the Fermi level, and states are counted down to −12 eV. A shell may have gaps between its marks, so its centre is a mean and needn't be a level. Weight in a distant band can pull a mark far out, and the centre too.", "Densities of states are of both spins, and are converged to about 5%, except beside narrow peaks and in dips. Those at the Fermi level are averaged over about 0.1 eV, so beside a steep edge they take in its tail.", "These states are calculated without spin–orbit coupling, which would split Au 5d."], "caution": "Some of these results are doubtful; see the notes after them.", "values": {"filled_shells": {"Pd 4d": {"electrons_per_atom": 9.5, "centre_eV": -2.42, "lower_mark_eV": -4.9, "upper_mark_eV": -1.0}, "Au 5d": {"electrons_per_atom": 9.8, "centre_eV": -4.51, "lower_mark_eV": -5.9, "upper_mark_eV": -2.1}}, "states_at_the_fermi_level_per_eV_per_atom": 0.31, "mean_states_per_eV_per_atom_in_ranges_from_the_fermi_level": {"−1.5 to 0 eV": 0.85, "−0.3 to 0 eV": 0.36, "0 to 0.3 eV": 0.31, "0 to 1.5 eV": 0.29}, "shares_at_the_fermi_level_percent": {"Pd 4d": 35, "Au 5d": 10, "the rest": 54}, "states_at_the_fermi_level_per_eV_per_atom_of_its_element": {"Pd 4d": 0.27, "Au 5d": 0.08}}, "structure": {"cell": {"a": 8.96, "b": 4.017, "c": 9.013, "beta": 90}, "sites": [["Mg", "4i", 0.2463, 0, 0.2458], ["Pd", "4i", 0.3512, 0, 0.9491], ["Pd", "4i", 0.4509, 0, 0.6512], ["Au", "4i", 0.053, 0, 0.8513], ["Au", "4i", 0.15, 0, 0.5498]], "relaxed_in": "r²SCAN", "starting_structure": "a calculated one from the Alexandria database"}, "ground_state": {"method": "r²SCAN", "program": "our DFT code", "energy_above_hull_meV_per_atom": 41, "magnetic_order": "none"}, "notes_on_the_results": {"notes": ["Within 1.5 eV of the Fermi level the density of states, per eV and atom and averaged over about 0.1 eV, is highest (1.73) at the lower end of that range. Within 1.5 eV of the Fermi level it is lowest (0.27) at +1.40 eV.", "The rest of the states lies in shells that aren't named, such as most elements' outer s, or in no orbital, as between the atoms. At the Fermi level it is so large that the named shells are a poor description. Most metals' empty p shells aren't projected on, so their neighbours' counts and shares take in part of that weight."]}, "run_times": {"this_property": ["Our DFT code, r²SCAN single point with density of states (10 atoms, 400 k-points, 2,592-point k-mesh for the density of states): 45 s on 16 vCPUs (AMD EPYC)."]}}